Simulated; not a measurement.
{"formula": "K2Te", "space_group": "Fm-3m", "property": "lattice thermal conductivity", "of": {"temperature_K": 300}, "method": {"name": "the phonons' Boltzmann equation with three-phonon, four-phonon and isotope scattering, and wave-like tunnelling between branches, on forces from r²SCAN+rVV10", "program": "The DFT code, phono3py 4.13 and FourPhonon 1.3, with our own scripts for the force constants", "known_error": "In our test of r²SCAN near 300 K on 44 crystals that are bonded in three dimensions, it lay typically 13% above single crystals' measured values and 50% above polycrystals', and one in ten was off by a factor of 2."}, "notes": ["The conductivity is a mean over directions, for the perfect lattice as it is at 0 K, whether or not that survives to this temperature.", "The force constants were fitted to the forces in 70 randomly displaced supercells, with Born charges found by perturbation theory with r²SCAN.", "The strongest bonds set the cubic forces' share, which says little of a loosely held atom.", "The carriers' medians are weighted by the heat that each mode carries, and that of the free path needn't be the product of the other two. These medians follow whichever modes still carry the heat, so more scattering can raise them.", "Branches are counted from the lowest at each wavevector.", "The phonons' mesh has 4,913 wavevectors, and a listed mode's share of the heat is that of all its equivalent wavevectors together. The modes nearest Γ also stand for the longer waves that the mesh misses, so their shares, and those of the lowest frequencies, depend on the mesh.", "Tunnelling between branches is in the conductivity, and is left out of the shares of the heat and of the medians.", "Wavevectors q are in the reciprocal axes of the conventional cell.", "The values leave out spin–orbit coupling.", "The remaining notes are on the crystal's structure and ground state.", "The gap in r²SCAN+rVV10 is typically 20 to 30% too narrow, by our tests.", "With spin–orbit coupling a gap in r²SCAN+rVV10 is usually too narrow, so it needn't be nearer the real one than the gap without."], "values": {"conductivity_W_per_m_K": 2.9, "isotopically_pure_conductivity_W_per_m_K": 2.9, "conductivity_in_100_nm_grains_W_per_m_K": 1.9, "frequency_below_which_heat_is_carried_in_100_nm_grains_cm-1": {"50%": 47, "90%": 105}, "percent_of_heat_by_the_lowest_three_branches_in_100_nm_grains": 78, "lattice_thermal_diffusivity_mm2_per_s": 3.2, "isochoric_heat_capacity_MJ_per_m3_K": 0.91, "heat_carriers": {"median_free_path_nm": 25, "median_speed_km_per_s": 1.6, "median_lifetime_ps": 13, "percent_of_heat_capacity_that_carries_half_the_heat": 2.6}, "frequency_below_which_heat_is_carried_cm-1": {"50%": 34, "90%": 98}, "percent_of_heat_by_frequency_cm-1": {"0 to 20": 30, "20 to 40": 26, "40 to 60": 21, "60 to 80": 7, "80 to 100": 6, "100 to 120": 7, "over 120": 2}, "percent_of_heat_by_branch": {"1": 28, "2": 29, "3": 28, "4": 3, "5": 3, "6": 5, "7 to 9": 4}, "modes_that_carry_the_most_heat": [{"branch": 1, "at": "q = (1/17, 1/17, 1/17)", "equivalent_wavevectors": 8, "frequency_cm-1": 7, "speed_km_per_s": 1.6, "lifetime_ps": 450, "percent_of_heat": 3.9}, {"branch": 2, "at": "q = (1/17, 1/17, 1/17)", "equivalent_wavevectors": 8, "frequency_cm-1": 7, "speed_km_per_s": 1.6, "lifetime_ps": 450, "percent_of_heat": 3.9}, {"branch": 3, "at": "q = (1/17, 1/17, 1/17)", "equivalent_wavevectors": 8, "frequency_cm-1": 13, "speed_km_per_s": 3.1, "lifetime_ps": 120, "percent_of_heat": 3.6}, {"branch": 3, "at": "q = (2/17, 0, 0)", "equivalent_wavevectors": 6, "frequency_cm-1": 15, "speed_km_per_s": 3.1, "lifetime_ps": 160, "percent_of_heat": 3.4}, {"branch": 2, "at": "q = (2/17, 2/17, 0)", "equivalent_wavevectors": 12, "frequency_cm-1": 11, "speed_km_per_s": 1.6, "lifetime_ps": 300, "percent_of_heat": 3.0}, {"branch": 3, "at": "q = (3/17, 1/17, 1/17)", "equivalent_wavevectors": 24, "frequency_cm-1": 24, "speed_km_per_s": 3.0, "lifetime_ps": 41, "percent_of_heat": 2.5}, {"branch": 1, "at": "q = (3/17, 3/17, 1/17)", "equivalent_wavevectors": 24, "frequency_cm-1": 17, "speed_km_per_s": 1.6, "lifetime_ps": 120, "percent_of_heat": 1.8}, {"branch": 3, "at": "q = (2/17, 2/17, 0)", "equivalent_wavevectors": 12, "frequency_cm-1": 21, "speed_km_per_s": 3.0, "lifetime_ps": 50, "percent_of_heat": 1.7}], "heat_capacity_weighted_anharmonic_linewidth_percent_of_frequency": 2.1, "cubic_forces_at_classical_thermal_displacements_percent_of_harmonic": 29, "four_phonon_percent_of_heat_carrying_phonons_scattering": 13, "tunnelling_percent_of_conductivity": 2}, "structure": {"cell": {"a": 8.12}, "sites": [["K", "8c", 0.25, 0.25, 0.25], ["Te", "4a", 0, 0, 0]], "relaxed_in": "r²SCAN+rVV10", "starting_structure": "a measured one from the Crystallography Open Database"}, "ground_state": {"method": "r²SCAN+rVV10", "program": "dft", "energy_above_hull_meV_per_atom": 0, "magnetic_order": "none"}, "notes_on_the_results": {"notes": ["The conductivity would be 19% higher without four-phonon scattering, and 2% lower in the relaxation-time approximation.", "Our own correction for the longest sound waves, which phono3py's mesh samples poorly, gives 8% of the conductivity.", "The grains' walls are taken to scatter every phonon. The conductivity in grains includes 0.07 W/(m K) of tunnelling, which was calculated again with the walls' scattering added to the modes' widths.", "By the fitted force constants, the lowest optical mode at Γ is 111 cm⁻¹, with 62% of its kinetic energy on K and 38% on Te; and the lowest mode of the waves that double the cell, at L, is 39 cm⁻¹, moving the atoms mostly across the wavevector, with 73% of its kinetic energy on Te and 27% on K. Under 40 cm⁻¹ the fit can be off by tens of cm⁻¹, and can hide a weak instability. A mode can be low because its atoms are heavy, so these shares needn't show which atom is held most loosely.", "A separate calculation of its harmonic spectrum, by frozen waves, found no imaginary mode at its own wavevectors."]}, "run_times": {"this_property": ["Drawing of randomly displaced supercells: 1 s on 4 vCPUs (AMD EPYC).", "r²SCAN+rVV10 single point, 34 runs: from 12 s (18 atoms, 2×2×2 k-mesh) to 24 s (30 atoms, 4 k-points) on 4 vCPUs (AMD EPYC), summing to 11 min.", "r²SCAN+rVV10 single point, 40 runs: from 7 s (27 atoms, 2×2×2 k-mesh) to 20 s (30 atoms, 18 k-points) on 16 vCPUs (AMD EPYC), summing to 7.5 min.", "r²SCAN DFPT permittivity and Born charges with their ground state (3 atoms, 5×5×5 k-mesh, further k-points of its own for the field's response): 7 s on 4 vCPUs (AMD EPYC).", "phono3py and FourPhonon, phonon Boltzmann transport with three-phonon scattering and randomly sampled four-phonon processes, after a fit of force constants to given forces (3 atoms, 4,913 three-phonon q-points): 79 s on 16 vCPUs (AMD EPYC).", "Together these used 3.1 vCPU-hours."]}}